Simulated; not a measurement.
{"formula": "Au2Ga2Se3S", "space_group": "C2", "property": "band gap", "method": {"name": "HSE06, without phonons or spin–orbit coupling, but for the values that name the coupling", "program": "dft", "known_error": "In our tests on 150 semiconductors to which it gave 1 to 4 eV, HSE06 missed the measured gap by 0.3 eV on average, and was up to about 1 eV too narrow in ionic ones."}, "notes": ["HSE06's band edges were sought on its k-mesh, at points where the ground state's bands lie at or near their edges, and where its own levels pointed to a narrower gap. So a place that symmetry doesn't fix is usually taken from those bands, and is only rough.", "The change that spin–orbit coupling makes to the gap is from HSE06 made self-consistent with it.", "In our tests on 16 gaps under 4 eV, HSE06 with the coupling was 0.2 eV narrower than measured on average, and it can be 1 eV narrower in an ionic crystal.", "Coordinates of k are in the reciprocal axes of the conventional cell."], "caution": "The crystal's structure or ground state is in some doubt; see the notes after the results.", "values": {"band_gap_eV": 2.28, "gap_type": "indirect", "valence_top_at": "near k = (0.9, 0.01, −0.28)", "conduction_bottom_at": "Γ", "least_direct_gap_eV": 2.36, "least_direct_gap_at": "Γ", "band_gap_with_spin_orbit_eV": 2.15, "least_direct_gap_with_spin_orbit_eV": 2.31}, "structure": {"cell": {"a": 12.291, "b": 5.989, "c": 6.057, "beta": 120.6}, "sites": [["Au", "4c", 0.1301, 0, 0.7077], ["Ga", "4c", 0.1242, 0.4964, 0.3538], ["Se", "2a", 0, 0.7349, 0], ["Se", "4c", 0.2721, 0.6983, 0.7489], ["S", "2b", 0, 0.3125, 0.5]], "relaxed_in": "r²SCAN", "starting_structure": "a calculated one from the Open Quantum Materials Database"}, "ground_state": {"method": "r²SCAN", "program": "dft", "energy_above_hull_meV_per_atom": 71, "band_gap_eV": 1.75, "band_gap_with_spin_orbit_eV": 1.6, "magnetic_order": "none"}, "notes_on_the_results": {"notes": ["The remaining notes are on the crystal's structure and ground state.", "The crystal's relaxation moved far from the starting structure."]}, "run_times": {"this_property": ["HSE06 single point with band energies, 2 runs (8 atoms): 12 s (3×3×3 k-mesh, bands at 2 k-points) and 26 s (60 k-points, bands at 6 k-points) on 16 vCPUs (AMD EPYC).", "HSE06+SOC single point with band energies (8 atoms, 3×3×3 k-mesh, bands at 2 k-points): 1.9 min on 16 vCPUs (AMD EPYC).", "Together these used 40 vCPU-minutes."]}}